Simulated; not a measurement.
{"formula": "KAgBiCl6", "space_group": "C2", "property": "magnetic ground state among collinear orders", "method": {"name": "r²SCAN+rVV10", "program": "dft", "known_error": "On insulators without a U in our tests, it told rightly whether a magnet has a net moment or is an antiferromagnet in 124 of 135, missed measured ordered moments by 0.4 μB on average, and gave an order to 9 of 22 that really have none. Its competing phases and elements may have used any of our builds. Put on one zero, their energies agreed within 0.13 meV per atom in nine of ten, but about one magnetic run in fifty ended in another state."}, "notes": ["The moments are spins alone, and a site's is that within a sphere whose radius is about 0.4 of its atom's shortest bond.", "A label such as Cl1 counts that element's sites, in the structure's order.", "The values with spin–orbit coupling rest on a further run, with no atom moved and the spins started along c. All the others leave it out.", "Without a U, the gap in r²SCAN+rVV10 of a compound with moments on an open d shell can be several times too narrow."], "caution": "Some of these results are doubtful; see the notes after them.", "structure": {"cell": {"a": 7.134, "b": 11.601, "c": 6.555, "beta": 93.84}, "sites": [["K", "2a", 0, 0, 0], ["Ag", "2b", 0, 0.3234, 0.5], ["Bi", "2b", 0, 0.6651, 0.5], ["Cl", "4c", 0.1258, 0.4735, 0.7378], ["Cl", "4c", 0.177, 0.8064, 0.755], ["Cl", "4c", 0.1769, 0.1741, 0.7066]], "relaxed_in": "r²SCAN+rVV10", "starting_structure": "a calculated one from the Alexandria database"}, "values": {"magnetic_order": "antiferromagnetic", "kind_of_order_is_decided_in_this_method": true, "net_moment_μB_per_formula_unit": 0.0, "site_moments_μB": {"Ag": [0.4, -0.4], "Cl1": [0.13, -0.13], "Cl3": [0.11, -0.11]}, "with_spin_orbit": {"sizes_of_spin_moments_μB": {"Ag": 0.4}}, "without_it_on_the_same_k_points": {"sizes_of_spin_moments_μB": {"Ag": 0.4}}, "list_of_orders": [{"order": "the ground state's order (spins opposed in none of the Ag–Ag pairs at 6.56 Å and all at 6.81 Å)", "energy_meV_per_magnetic_atom": -1.1}, {"order": "spins opposed in all of the Ag–Ag pairs at 6.56 Å and none at 6.81 Å", "energy_meV_per_magnetic_atom": -1.0}, {"order": "spins opposed in none of the Ag–Ag pairs at 6.56 Å and half at 6.81 Å", "energy_meV_per_magnetic_atom": -0.7}, {"order": "spins opposed in all of the Ag–Ag pairs at 6.56 Å and half at 6.81 Å", "energy_meV_per_magnetic_atom": -0.6}, {"order": "parallel spins", "energy_meV_per_magnetic_atom": 0}]}, "ground_state": {"method": "r²SCAN+rVV10", "program": "dft", "energy_above_hull_meV_per_atom": 47}, "notes_on_the_results": {"notes": ["By their coarse meshes of k-points, the list's energies can be several meV off.", "Spins are parallel out to 6.56 Å, and opposed in all of the Ag–Ag pairs at 6.81 Å and in none at 7.13 Å. The spins form alternating (010) layers, 5.8 Å apart. With its spins parallel, the net moment is 1.00 μB per formula unit, which counts the spin outside the spheres too.", "This is the lowest state found from seven collinear starts. The list's distances and energies, per Ag, are from rougher runs with fewer k-points, on the structure relaxed from parallel spins. With the full k-points, and relaxed only where that promised a gain, this state lies 1.1 meV per Ag below parallel spins. Relaxing this order promised next to no gain, so its structure is the one to which the parallel start relaxed. The list leaves out further states, from −0.3 up."]}}